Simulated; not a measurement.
{"formula": "Sc3HfIr12", "space_group": "P4/mmm", "property": "Mössbauer parameters", "of": {"nucleus": "193Ir"}, "method": {"name": "r²SCAN", "program": "dft", "known_error": "These runs use's own PAW data, which differ from the ground state's."}, "notes": ["Spin–orbit coupling is left out, which can move the gradients at and beside Hf and Ir. In our tests it moved some heavy elements' by next to nothing, and Bi's in Bi₂Se₃ by over half."], "caution": "Some of these results are doubtful; see the notes after them.", "structure": {"cell": {"a": 3.926, "c": 15.691}, "sites": [["Sc", "1a", 0, 0, 0], ["Sc", "2g", 0, 0, 0.2496], ["Hf", "1b", 0, 0, 0.5], ["Ir", "1c", 0.5, 0.5, 0], ["Ir", "1d", 0.5, 0.5, 0.5], ["Ir", "2h", 0.5, 0.5, 0.249], ["Ir", "4i", 0, 0.5, 0.1247], ["Ir", "4i", 0, 0.5, 0.3745]], "relaxed_in": "r²SCAN", "starting_structure": "a guess, made by putting other elements into another crystal's structure, and relaxing or resizing it with learned potentials"}, "values": {"sites": {"Ir1": {"isomer_shift_mm_per_s": 0.68, "quadrupole_splitting_mm_per_s": -1.22, "Vzz_1e21_V_per_m2": -7.91, "asymmetry": 0, "Vzz_axis": "along c"}, "Ir2": {"isomer_shift_mm_per_s": 0.59, "quadrupole_splitting_mm_per_s": -0.52, "Vzz_1e21_V_per_m2": -3.35, "asymmetry": 0, "Vzz_axis": "along c"}, "Ir3": {"isomer_shift_mm_per_s": 0.65, "quadrupole_splitting_mm_per_s": -1.05, "Vzz_1e21_V_per_m2": -6.8, "asymmetry": 0, "Vzz_axis": "along c"}, "Ir4": {"isomer_shift_mm_per_s": 0.67, "quadrupole_splitting_mm_per_s": -1.33, "Vzz_1e21_V_per_m2": -8.65, "asymmetry": 0.0, "Vzz_axis": "at right angles to c"}, "Ir5": {"isomer_shift_mm_per_s": 0.61, "quadrupole_splitting_mm_per_s": -0.76, "Vzz_1e21_V_per_m2": -4.89, "asymmetry": 0.07, "Vzz_axis": "at right angles to c"}}, "mean_isomer_shift_mm_per_s": 0.64}, "ground_state": {"method": "r²SCAN", "program": "dft", "energy_above_hull_meV_per_atom": 9, "magnetic_order": "none"}, "notes_on_the_results": {"notes": ["The parameters are for atoms at rest. Velocities are for the γ ray of 73 keV. The splitting has the sign of eQVzz, for the ground level's tabulated quadrupole moment Q of +751 mb (Stone, IAEA, INDC(NDS)-0833, 2021). A site's number counts its element's sites in the structure's order.", "At Ir2, a coarser mesh of k-points changes the quadrupole splitting by 0.04 mm/s.", "By Löwdin's projections in the DFT code, Ir1's d orbitals hold 7.97 electrons, and dxy + dx²−y² − (dxz + dyz)/2 − dz² is +0.15, with z along the axis of Vzz; Ir3's d orbitals hold 7.96 electrons, and dxy + dx²−y² − (dxz + dyz)/2 − dz² is +0.15, with z along the axis of Vzz; Ir4's d orbitals hold 7.97 electrons, and dxy + dx²−y² − (dxz + dyz)/2 − dz² is +0.15, with z along the axis of Vzz. These counts move charge from anions to cations, so they compare only between sites with like neighbours, and to about 0.03 electron. A positive imbalance makes Vzz more positive, but uneven p orbitals, which aren't counted, often outweigh it.", "The isomer shift is against Ir metal, from the density at the nucleus by a straight line that is fitted to the measured shifts of 7 sites. So few sites make the known error itself unsure, and five of them are complex ions, which we calculated in salts of our own choice."]}, "run_times": {"this_property": ["r²SCAN single point with electric field gradients (16 atoms, 768 k-points): 2.4 min on 4 vCPUs (Intel Xeon).", "r²SCAN single point with electric field gradients on a coarser k-mesh as a check (16 atoms, 392 k-points): 1.7 min on 4 vCPUs (Intel Xeon).", "r²SCAN single point (16 atoms, 864 k-points): 21 s on 16 vCPUs (AMD EPYC).", "Together these used 22 vCPU-minutes."]}}